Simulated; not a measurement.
{"material": "amorphous SiO₂/largely crystalline HfO₂ with an oxide layer of 50% Mo and 50% Ta", "family": "dipole layers between amorphous silica and largely crystalline hafnia", "design": {"dopant": "Mo", "codopant": "Ta", "share": 50}, "added_cations_1e14_per_cm2": {"Mo": 3.63, "Ta": 3.63}, "method": "Learned potentials made this structure. NEP89 quenched the two films, and PET-MAD relaxed them, and then, with every mass set to 25 u, melted the middle of the stack at 5000 K, held it at 3200 K for 4.5 ps, cooled it to 1400 K in 9 ps and then to 100 K, and relaxed it. r²SCAN at 500 eV (PAW, Γ point, dipole correction) then relaxed it for up to 12 steps, towards 0.12 eV/Å. Atoms tagged 0 stayed where the potentials put them, and those tagged 2 moved as one body. The undoped stacks' and crystalline oxides' values were calculated beforehand in the DFT code, with the same PAW files. A threshold shift is the vacuum step of a blank, which is the same stack with a layer of HfO₂, less this stack's.", "check_against_measurements": "This method missed its check: for six elements, differences between mean shifts were 0.32 V off, where 0.25 was allowed and predicting no change gives 0.44. That supports a large change's direction, and not its size. The other quantities are unchecked. No measured shift was compared for Mo.", "limits": "There is no silicon channel, gate metal or fixed charge, and the layer was put at the interface by hand. The potentials have no explicit long-range electrostatics. PET-MAD's energies favour large dipoles more than r²SCAN's do, so it probably exaggerates differences between layers. The slab's free faces can set its gap. The melt's height is fixed by an assumed volume for each oxide, which the added thickness mostly repeats.", "note": "This is one small glass. Its step scatters from glass to glass by 0.6 to 1.2 V, depending on the layer, so only the mean of many is a prediction. A state's shares are as the DFT code divides it among the atoms, and another division would give other shares.", "zero_of_the_shifts": "The blank only adds HfO₂ to HfO₂, which should shift nothing, yet its vacuum step lies 0.26 ± 0.05 V from that of the stack with no layer, for an unknown cause. So the zero of these shifts is unsure by about that much, and those from the blank were mostly more negative than the measured ones.", "threshold_shift_of_all_cells_V": {"mean": -0.344, "standard_error": 0.074, "cells": 125, "mean_from_the_stack_with_no_layer": -0.078}, "r2SCAN": {"vacuum_step_hafnia_less_silica_eV": -1.381, "slab_gap_eV": 2.707, "highest_filled_state_shares": {"O": 0.95, "Si": 0.0, "Hf": 0.04, "Mo": 0.0, "Ta": 0.01}, "lowest_empty_state_shares": {"O": 0.39, "Si": 0.01, "Hf": 0.02, "Mo": 0.58, "Ta": 0.0}, "threshold_shift_V": 0.21, "largest_force_left_eV_per_angstrom": 0.104, "dopants": {"Mo": {"effective_coordination_number": 4.23, "oxygen_bond_angstrom": 1.805, "share_of_its_oxygens_on_Si": 0.22, "share_of_its_oxygens_on_Hf": 0.39}, "Ta": {"effective_coordination_number": 5.81, "oxygen_bond_angstrom": 1.983, "share_of_its_oxygens_on_Si": 0.0, "share_of_its_oxygens_on_Hf": 0.76}}, "Si_O_Si_bridges": 46, "oxygens_on_one_Si": 4, "O_O_bonds": 0}, "structure_from_the_learned_potentials": {"cell_angstrom": [10.5, 10.5, 30.0], "elements": "O O O O O Si Si O O O O O O O Si O O Si O O O Si Si Si Si O O Si O O O Si O Si O O O O O O O Si O O O Si O Si O O Si Si O O Si O Si O O Si Si O O O Si O Si O O Si O Si Hf Hf Hf Hf Hf O O O O Hf O O Hf O Hf Hf Hf O O O O Hf O Hf O O O O O O O O O O O O O O O Hf Hf O Hf O Hf O O O Hf O Hf O O O O Hf O Hf O Hf Hf Hf O O O O O O O O O Hf O O Mo Ta Ta O O O O O O Ta O O Ta O O O O O O O O O O Mo Mo O O Mo", "tags": "111011110011111000011110100010110000011011011000010000010010110001100001212121212122212122111222111222212211211212212212111122111111212212212211111111111111111111111111111111", "positions_angstrom": [[2.891, 10.443, 14.771], [2.209, 7.417, 10.241], [2.332, 4.855, 9.908], [6.349, 4.383, 5.651], [7.158, 8.852, 9.325], [4.22, 7.585, 12.619], [2.288, 6.028, 11.083], [10.436, 2.176, 16.542], [3.03, 7.819, 6.003], [0.044, 4.913, 8.381], [10.315, 0.257, 9.866], [7.604, 3.157, 12.033], [3.14, 8.779, 12.548], [6.044, 5.128, 11.39], [2.42, 10.049, 11.898], [4.617, 9.996, 6.172], [5.6, 1.878, 5.657], [1.66, 4.864, 8.438], [2.139, 3.711, 7.405], [3.539, 6.184, 12.134], [6.234, 6.5, 9.189], [6.208, 3.535, 11.362], [2.438, 8.715, 9.293], [7.954, 4.515, 5.915], [6.338, 6.586, 10.815], [3.749, 8.804, 8.352], [10.024, 2.492, 7.337], [2.183, 3.877, 5.784], [6.305, 2.909, 9.87], [4.959, 3.397, 7.73], [0.819, 10.058, 12.246], [9.077, 2.94, 11.457], [3.728, 3.622, 5.355], [8.817, 10.15, 6.051], [9.662, 0.844, 5.32], [1.021, 2.878, 5.189], [1.15, 9.013, 8.35], [4.975, 2.865, 12.15], [5.403, 7.724, 11.506], [2.187, 6.271, 7.842], [1.114, 5.614, 12.085], [3.591, 2.304, 11.527], [5.723, 0.973, 8.13], [9.639, 8.246, 9.64], [2.585, 9.959, 10.296], [6.803, 7.678, 8.202], [1.872, 5.429, 5.376], [10.202, 9.527, 8.834], [5.679, 7.827, 7.033], [3.164, 0.937, 12.235], [5.149, 3.364, 6.103], [10.038, 2.383, 5.709], [9.385, 9.998, 7.552], [8.171, 4.303, 7.531], [5.798, 0.552, 6.548], [3.852, 2.148, 9.901], [9.48, 3.697, 8.279], [8.848, 3.365, 5.169], [9.601, 1.515, 11.941], [4.233, 8.568, 6.838], [8.282, 8.469, 10.488], [9.237, 3.245, 9.858], [7.244, 10.468, 6.168], [8.555, 5.945, 5.399], [9.135, 7.288, 6.118], [2.428, 3.369, 12.007], [5.16, 2.306, 8.908], [8.223, 7.359, 7.477], [0.26, 7.228, 6.296], [1.817, 6.752, 6.331], [8.934, 8.699, 5.316], [10.0, 0.061, 11.45], [0.965, 1.37, 24.395], [2.759, 6.524, 19.166], [3.559, 3.12, 23.31], [10.422, 8.409, 20.573], [8.808, 6.62, 23.287], [7.554, 6.252, 17.406], [2.443, 4.869, 23.014], [1.743, 5.212, 17.777], [7.688, 4.871, 23.002], [0.103, 1.482, 20.626], [4.93, 3.124, 24.783], [7.372, 10.114, 24.82], [6.224, 1.369, 24.406], [9.028, 9.97, 21.048], [3.56, 6.622, 23.307], [5.139, 1.379, 20.753], [8.806, 10.12, 23.286], [2.116, 3.118, 24.831], [9.084, 3.201, 21.207], [6.87, 9.562, 13.664], [1.245, 2.452, 14.153], [6.225, 4.87, 24.403], [10.174, 3.12, 24.762], [0.969, 4.868, 24.397], [1.078, 10.131, 20.864], [6.393, 3.145, 21.083], [3.84, 4.762, 19.205], [4.969, 1.376, 22.824], [4.97, 8.37, 22.823], [7.373, 6.62, 24.818], [2.115, 6.62, 24.824], [6.623, 8.386, 19.262], [7.689, 8.37, 22.999], [10.217, 1.374, 22.805], [3.914, 3.206, 21.203], [2.641, 2.575, 16.91], [10.217, 8.374, 22.807], [2.854, 10.166, 17.274], [0.424, 10.004, 16.149], [6.226, 8.368, 24.402], [3.48, 8.89, 15.806], [7.373, 3.121, 24.82], [0.968, 8.371, 24.394], [1.134, 4.988, 14.688], [3.558, 10.123, 23.306], [4.929, 10.123, 24.778], [3.154, 7.226, 17.261], [2.114, 10.121, 24.827], [7.73, 10.195, 19.487], [1.056, 6.586, 20.311], [2.587, 2.986, 18.782], [9.034, 1.549, 19.452], [10.176, 6.621, 24.761], [4.929, 6.622, 24.783], [6.259, 10.146, 20.995], [2.547, 10.188, 19.33], [3.787, 6.415, 21.106], [7.671, 6.561, 19.472], [3.782, 10.197, 21.152], [10.347, 4.937, 20.72], [8.806, 3.121, 23.287], [5.18, 8.41, 20.732], [2.441, 1.372, 23.012], [10.217, 4.868, 22.809], [6.484, 4.715, 19.313], [2.444, 8.374, 23.013], [4.967, 4.875, 22.824], [6.219, 6.522, 20.944], [10.173, 10.126, 24.76], [7.688, 1.37, 23.008], [10.221, 7.039, 16.522], [1.79, 1.045, 15.961], [6.613, 1.459, 19.284], [7.846, 7.085, 11.187], [8.841, 2.775, 16.159], [9.961, 8.919, 17.252], [8.546, 6.331, 15.917], [9.934, 3.855, 12.528], [8.282, 8.434, 15.838], [8.977, 4.51, 15.468], [3.627, 8.371, 19.431], [9.122, 8.03, 19.055], [7.253, 6.647, 14.51], [7.758, 3.102, 19.632], [8.648, 10.161, 17.695], [1.301, 1.333, 18.981], [5.106, 4.796, 20.731], [1.097, 3.402, 20.326], [3.814, 1.435, 19.231], [9.05, 6.642, 21.162], [8.11, 1.756, 15.039], [8.989, 4.777, 19.278], [5.526, 9.074, 16.138], [2.186, 7.443, 15.067], [4.801, 7.741, 14.144], [7.796, 3.012, 17.599], [8.682, 9.606, 11.574], [1.108, 3.956, 13.212], [2.269, 5.916, 16.068], [3.66, 5.106, 15.623], [0.886, 8.884, 18.677], [6.646, 8.44, 14.874]]}, "structure_after_r2SCAN": {"cell_angstrom": [10.5, 10.5, 30.0], "elements": "O O O O O Si Si O O O O O O O Si O O Si O O O Si Si Si Si O O Si O O O Si O Si O O O O O O O Si O O O Si O Si O O Si Si O O Si O Si O O Si Si O O O Si O Si O O Si O Si Hf Hf Hf Hf Hf O O O O Hf O O Hf O Hf Hf Hf O O O O Hf O Hf O O O O O O O O O O O O O O O Hf Hf O Hf O Hf O O O Hf O Hf O O O O Hf O Hf O Hf Hf Hf O O O O O O O O O Hf O O Mo Ta Ta O O O O O O Ta O O Ta O O O O O O O O O O Mo Mo O O Mo", "tags": "111011110011111000011110100010110000011011011000010000010010110001100001212121212122212122111222111222212211211212212212111122111111212212212211111111111111111111111111111111", "positions_angstrom": [[2.651, 10.433, 14.564], [2.204, 7.443, 10.228], [2.322, 4.87, 9.905], [6.349, 4.383, 5.651], [7.165, 8.838, 9.334], [4.208, 7.601, 12.558], [2.29, 6.055, 11.055], [10.14, 2.191, 16.152], [3.03, 7.819, 6.003], [0.044, 4.913, 8.381], [10.274, 0.246, 9.878], [7.604, 3.184, 12.024], [3.15, 8.801, 12.45], [6.009, 5.116, 11.364], [2.397, 10.088, 11.883], [4.617, 9.996, 6.172], [5.6, 1.878, 5.657], [1.66, 4.864, 8.438], [2.139, 3.711, 7.405], [3.55, 6.193, 12.085], [6.222, 6.496, 9.174], [6.202, 3.529, 11.355], [2.437, 8.745, 9.29], [7.954, 4.515, 5.915], [6.342, 6.565, 10.799], [3.749, 8.804, 8.352], [10.024, 2.492, 7.337], [2.183, 3.877, 5.784], [6.312, 2.896, 9.868], [4.959, 3.397, 7.73], [0.8, 10.06, 12.239], [9.045, 2.898, 11.411], [3.728, 3.622, 5.355], [8.817, 10.15, 6.051], [9.662, 0.844, 5.32], [1.021, 2.878, 5.189], [1.15, 9.013, 8.35], [4.988, 2.844, 12.151], [5.434, 7.722, 11.498], [2.187, 6.271, 7.842], [1.129, 5.672, 12.091], [3.598, 2.335, 11.506], [5.723, 0.973, 8.13], [9.651, 8.233, 9.63], [2.546, 10.006, 10.274], [6.803, 7.678, 8.202], [1.872, 5.429, 5.376], [10.202, 9.527, 8.834], [5.679, 7.827, 7.033], [3.141, 0.977, 12.198], [5.149, 3.364, 6.103], [10.038, 2.383, 5.709], [9.385, 9.998, 7.552], [8.171, 4.303, 7.531], [5.798, 0.552, 6.548], [3.85, 2.171, 9.883], [9.48, 3.697, 8.279], [8.848, 3.365, 5.169], [9.519, 1.477, 11.952], [4.233, 8.568, 6.838], [8.296, 8.428, 10.483], [9.217, 3.187, 9.821], [7.244, 10.468, 6.168], [8.555, 5.945, 5.399], [9.135, 7.288, 6.118], [2.465, 3.432, 11.964], [5.164, 2.308, 8.903], [8.223, 7.359, 7.477], [0.26, 7.228, 6.296], [1.817, 6.752, 6.331], [8.934, 8.699, 5.316], [9.966, 0.033, 11.461], [0.726, 1.493, 24.151], [2.512, 6.639, 18.971], [3.32, 3.243, 23.066], [10.173, 8.525, 20.34], [8.568, 6.743, 23.043], [7.302, 6.363, 17.15], [2.204, 4.991, 22.77], [1.545, 5.274, 17.597], [7.449, 4.994, 22.758], [-0.153, 1.587, 20.378], [4.691, 3.247, 24.539], [7.133, 10.237, 24.576], [5.985, 1.491, 24.162], [8.787, 10.097, 20.793], [3.321, 6.744, 23.063], [4.888, 1.51, 20.503], [8.566, 10.242, 23.042], [1.877, 3.24, 24.587], [8.826, 3.326, 20.96], [6.62, 9.733, 13.517], [1.188, 2.432, 13.973], [5.985, 4.992, 24.159], [9.935, 3.242, 24.518], [0.73, 4.99, 24.153], [0.834, 10.247, 20.633], [6.155, 3.272, 20.851], [3.607, 4.871, 18.99], [4.73, 1.499, 22.58], [4.731, 8.493, 22.579], [7.134, 6.743, 24.574], [1.876, 6.743, 24.58], [6.379, 8.508, 19.01], [7.45, 8.492, 22.755], [9.977, 1.496, 22.561], [3.672, 3.32, 20.972], [2.359, 2.664, 16.669], [9.978, 8.497, 22.563], [2.634, 10.251, 17.069], [0.215, 10.036, 15.915], [5.987, 8.49, 24.158], [3.288, 8.936, 15.644], [7.133, 3.244, 24.576], [0.729, 8.494, 24.15], [0.967, 4.945, 14.641], [3.318, 10.246, 23.062], [4.689, 10.246, 24.534], [2.944, 7.304, 17.078], [1.875, 10.243, 24.583], [7.481, 10.336, 19.233], [0.803, 6.699, 20.094], [2.31, 3.118, 18.525], [8.784, 1.667, 19.21], [9.936, 6.744, 24.517], [4.69, 6.744, 24.539], [6.021, 10.273, 20.747], [2.312, 10.318, 19.109], [3.546, 6.536, 20.873], [7.42, 6.68, 19.217], [3.548, 10.332, 20.911], [10.092, 5.057, 20.478], [8.567, 3.244, 23.043], [4.95, 8.537, 20.488], [2.202, 1.495, 22.768], [9.978, 4.991, 22.565], [6.238, 4.83, 19.068], [2.205, 8.496, 22.769], [4.728, 4.997, 22.58], [5.975, 6.646, 20.695], [9.934, 10.248, 24.516], [7.449, 1.492, 22.764], [9.99, 7.127, 16.288], [1.562, 1.084, 15.744], [6.358, 1.588, 19.042], [7.865, 7.026, 11.149], [8.543, 2.859, 15.894], [9.738, 8.989, 17.039], [8.318, 6.419, 15.671], [9.949, 3.871, 12.361], [8.074, 8.571, 15.673], [8.712, 4.593, 15.215], [3.375, 8.491, 19.228], [8.885, 8.122, 18.819], [7.079, 6.829, 14.274], [7.513, 3.226, 19.392], [8.448, 10.274, 17.476], [1.042, 1.442, 18.728], [4.868, 4.911, 20.491], [0.829, 3.516, 20.076], [3.557, 1.575, 18.993], [8.793, 6.756, 20.919], [7.712, 1.884, 14.808], [8.745, 4.897, 19.03], [5.309, 9.262, 15.988], [2.057, 7.436, 14.844], [4.684, 7.769, 14.109], [7.568, 3.125, 17.372], [8.685, 9.537, 11.598], [1.081, 3.977, 13.11], [2.129, 5.94, 15.879], [3.548, 5.154, 15.474], [0.656, 8.974, 18.458], [6.452, 8.617, 14.746]]}, "run_times": ["melt and quench of 2 cells with the learned potential PET-MAD, 64 runs (174 atoms): 3,138 to 5,772 s each on 4 vCPUs (AMD EPYC, Intel Xeon).", "r²SCAN relaxation, 128 runs (174 atoms): 139 to 947 s each on 16 vCPUs (AMD EPYC, Intel Xeon).", "HSE06 single point, 4 runs (174 atoms): 534 to 1,585 s each on 16 vCPUs (AMD EPYC, Intel Xeon)."]}